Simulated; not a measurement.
{"formula": "Ba2Cu2GaF12", "space_group": "P-1", "property": "band gap and magnetic moments under pressure", "method": {"name": "r²SCAN, from cells of slightly less and more volume with the shape and atoms relaxed, at 0 K", "program": "dft", "known_error": "In our tests of r²SCAN on nine mostly stiff crystals without moments, the gap's dE/d ln V was on average 1.0 eV from the measured one and its dE/dP 7 meV per GPa, though a soft crystal's error per GPa can be many times that, and those tests say nothing of a magnet's slopes."}, "notes": ["The remaining notes are on the crystal's structure and ground state.", "r²SCAN can choose the wrong magnetic order, or give one to a crystal that really has none."], "caution": "Some of these results are doubtful; see the notes after them.", "structure": {"cell": {"a": 5.27, "b": 6.861, "c": 7.363, "alpha": 64.51, "beta": 70.33, "gamma": 73.81}, "sites": [["Ba", "2i", 0.2064, 0.2944, 0.2664], ["Cu", "2i", 0.4441, 0.7251, 0.3316], ["Ga", "1a", 0, 0, 0], ["F", "2i", 0.0422, 0.7208, 1.0042], ["F", "2i", 0.0947, 0.8893, 0.2606], ["F", "2i", 0.2556, 0.4681, 0.5407], ["F", "2i", 0.3271, 0.847, 0.5347], ["F", "2i", 0.3734, 1.0173, 0.8513], ["F", "2i", 0.4696, 0.4041, 0.8611]], "relaxed_in": "r²SCAN", "starting_structure": "a guess, made by putting other elements into another crystal's structure, and relaxing or resizing it with learned potentials"}, "values": {"gap_slope_with_pressure_meV_per_GPa": -2.1, "gap_slope_with_log_volume_eV": 0.14, "least_direct_gap_slope_with_log_volume_eV": 0.19, "log_moment_slope_with_log_volume": 0.03, "hydrostatic_bulk_modulus_GPa": 64.7}, "ground_state": {"method": "r²SCAN", "program": "dft", "energy_above_hull_meV_per_atom": 0, "band_gap_eV": 0.21, "magnetic_order": "antiferromagnetic", "kind_of_order_is_decided_in_this_method": false}, "notes_on_the_results": {"notes": ["With 1% less and more volume (steps of 0.01 in ln V), and the shape and atoms relaxed, in the same magnetic order, the pressure changes by +0.66 and −0.63 GPa, which is a bulk modulus of 64.7 GPa. Each 1% of volume changes a by 0.33%, b by 0.21% and c by 0.45%, and the angles too.", "The r²SCAN gap changes by −1 meV when squeezed and by +1 meV when stretched, so dE/d ln V is 0.14 eV and dE/dP is −2.1 meV per GPa.", "The least direct gap changes by −2 meV when squeezed and by +2 meV when stretched, so its dE/d ln V is 0.19 eV and its dE/dP is −2.9 meV per GPa.", "The integral of the spin density's size, which is 0.19 μB per atom, changes by −0.03% when squeezed and by +0.03% when stretched, so d ln m/d ln V is 0.03.", "A slope of under 1 eV in the volume is within the method's error, so even its sign is unsure.", "The remaining notes are on the crystal's structure and ground state.", "The magnetic order is undecided, since the lowest states are too close to rank with confidence.", "Without a U, the gap in r²SCAN of a compound with moments on an open d shell can be several times too narrow."]}, "run_times": {"this_property": ["r²SCAN relaxation in a fixed cell, 9 runs (34 atoms, 100 k-points, spin-polarised): from 71 s (1 step) to 3.6 min (5 steps) on 16 vCPUs (AMD EPYC), summing to 20 min.", "r²SCAN single point with band energies, 3 runs (34 atoms, 100 k-points, bands at 174 k-points, spin-polarised): 2.1 to 2.5 min each on 16 vCPUs (AMD EPYC), summing to 6.9 min.", "Together these used 7.0 vCPU-hours."]}}